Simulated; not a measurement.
{"formula": "Y3Al5O12", "space_group": "Ia-3d", "property": "point defect", "of": {"defect": "Cr on Y's site"}, "method": {"name": "r²SCAN supercell at one k-point, searched from several starting structures in PBEsol, corrected for its size, and set against HSE06's band edges", "program": "VASP 6.6.1, with our DFT code for the band edges and the permittivity, and pydefect 0.10.1 for the correction", "known_error": "Twenty-nine levels of Ti to Cu, nearly all in tetrahedral semiconductors, were 0.2 eV from measured ones on average, but both in gaps of over 3.5 eV were 0.8 too high; formation energies were 0.5 eV off for Schottky and Frenkel pairs, nearly all in halides, and a like calculation of neutral oxygen vacancies was 0.8 eV off. This method failed a later check on 3d metals on a host atom's site, though it would have passed without the cases in Ge. It missed 8 of 35 measured levels, and we allowed at most a fifth. With each missed one put at a band edge, it was off by 19% of the gap on average, and a guess of mid-gap by 23%. That leaves out 10 more, which it hadn't been run for. Of the 19 in hosts other than Ge it missed 1, and was off by 10%, against that guess's 24%."}, "notes": ["The remaining notes are on the crystal's structure and ground state.", "The gap in r²SCAN is typically 20 to 30% too narrow, by our tests."], "caution": "Some of these results are doubtful; see the notes after them.", "structure": {"cell": {"a": 12.01}, "sites": [["Y", "24c", 0.125, 0, 0.25], ["Al", "16a", 0, 0, 0], ["Al", "24d", 0.375, 0, 0.25], ["O", "96h", 0.0307, 0.0504, 0.6489]], "relaxed_in": "r²SCAN", "starting_structure": "a measured one from the Crystallography Open Database"}, "values": {"host_band_gap_eV": 6.25, "stable_charges": [2, 1, 0, -1], "further_charges_may_be_stable": true, "transition_levels": [{"charges": "+2/+1", "above_valence_band_eV": 0.43, "below_conduction_band_eV": 5.82}, {"charges": "+1/0", "above_valence_band_eV": 1.68, "below_conduction_band_eV": 4.58}, {"charges": "0/-1", "above_valence_band_eV": 4.25, "below_conduction_band_eV": 2.0}], "formation_energy_with_fermi_level_at_valence_band_top_eV": {"+3": 0.5, "+2": -0.34, "+1": 0.09, "0": 1.77, "-1": 6.02, "-2": 12.38}, "formation_energy_with_fermi_level_in_mid_gap_eV": 1.77, "growth_for_these_energies": {"favours_the_defect": "most", "chemical_potentials_from_elements_at_0_K_eV": {"Cr": -4.44, "Y": -8.41}, "in_equilibrium_with": ["solid Al₂O₃ from the Materials Project", "solid Cr₂O₃ from the Materials Project"]}, "unpaired_electrons": {"+2": 1, "+1": 2, "0": 3, "-1": 4}, "capture_of_a_carrier": {"charge_before": -1, "captures": "hole", "zero_phonon_line_eV": 4.25, "relaxation_energy_eV": 1.46, "mean_phonon_energy_meV": 48, "huang_rhys_factor": 30.3, "classical_barrier_to_nonradiative_capture_eV": 1.34, "emission_peak_if_radiative_eV": 2.79, "emission_width_at_300_K_eV": 0.73}}, "ground_state": {"method": "r²SCAN", "program": "our DFT code", "energy_above_hull_meV_per_atom": 0, "magnetic_order": "none"}, "notes_on_the_results": {"notes": ["Charges from +3 to −3 were calculated, in a supercell of 80 atoms whose images lie 10.4 Å apart. There, at one mean-value k-point, away from Γ, VASP relaxed 53 defect structures with PBEsol, and then, with r²SCAN, the best at each charge that the defect held. A relaxation stops, often at its first step in the second functional, once it is predicted to gain under 4 meV more in the first or 8 meV in the second, and that gain is counted. One that runs out of steps may have up to 50 meV left. The size correction (after Kumagai and Oba) uses a static permittivity of 11.1.", "Aligned by the mean electrostatic potential, HSE06's valence-band top lies 0.84 eV below r²SCAN's, and its conduction-band bottom 0.31 eV above r²SCAN's, whose gap is 5.11 eV with the supercell's settings. Unless it is said below, a deep level stays put while those edges move, so its depth changes by that edge's shift.", "With r²SCAN, VASP also ran the states that are stable or nearly so in a larger supercell, of 160 atoms whose images lie 12.0 Å apart, but not every run there finished and came to rest. So they all keep the first cell's energies.", "At a charge of +2, with one unpaired electron and 73% of the atoms' spin on one Cr, it has 6 O at 1.81 to 2.15 Å, where Y had 8 O at 2.31 to 2.44 Å (of which 2 O are now 3.08 Å away), and lies 0.5 Å off the site. At a charge of +1, with two unpaired electrons and 88% of the atoms' spin on one Cr, it has 6 O at 2.00 to 2.10 Å, where Y had 8 O at 2.31 to 2.44 Å (of which 2 O are now 2.94 Å away), and lies 0.4 Å off the site. At a charge of 0, with three unpaired electrons and 98% of the atoms' spin on one Cr, it has 6 O at 2.00 to 2.32 Å, where Y had 8 O at 2.31 to 2.44 Å (of which 2 O are now 3.08 Å away), and lies 0.5 Å off the site. At a charge of −1, with four unpaired electrons and 97% of the atoms' spin on one Cr, it has 8 O at 2.19 to 2.61 Å, where Y had 8 O at 2.31 to 2.44 Å.", "At a charge of −1 the defect can capture a hole from the valence-band top, which frees 4.25 eV. The atoms then move, by 4.1 amu^½ Å in mass-weighted distance, and give 1.46 eV to phonons, so the emission peaks at 2.79 eV. Of that relaxation, 0.42 eV is the correction for the cell's size, mostly for the ions' polarisation beyond it. The motion and its forces are only those within the cell. By the forces that set off that motion, the phonons' mean energy is 48 meV, and so the Huang–Rhys factor is 30. That makes the band 0.62 eV wide at half its height in the cold, and 0.73 eV at 300 K. The two states' parabolas cross 1.3 eV up, which is the classical barrier to capture without light. Any error in HSE06's gap passes into these energies. Stiff modes rule the phonons' mean energy, so the Huang–Rhys factor is a lower bound. This isn't the light of a transition within Cr's own d or f shells, which wasn't calculated. The hole is taken from its band's edge, though by this method it first traps itself in this crystal, by 0.69 eV, which would lower the zero-phonon line by as much. In our tests in GaN, this method's emission peaks were 0.15 to 0.9 eV too low.", "At a charge of +3, +1 and −1 at least one starting structure didn't settle, or rearranged the whole cell, and is left out. Where Cr has a partly filled d or f shell, its levels are less sure, since r²SCAN misplaces such a shell. At a charge of +3 a state with two unpaired electrons lay lowest in PBEsol, but had some of its charge in a band. So the one that was kept, with no unpaired electrons, may be an excited state, and that charge more stable than it seems.", "With the Fermi level at the valence-band top, the formation energy is 21.86 eV at a charge of −3. By these runs that charge is never stable, and in a larger cell the defect may not keep it.", "O₂ is taken as no richer than at 1000 K and 1 bar, and all else is at 0 K. With the Fermi level less than 0.17 eV above the valence-band top, or less than 0.23 eV below the conduction-band bottom, its energy is below zero, so it would form until it had pushed the Fermi level back.", "At a charge of +3, where it isn't stable, the last carriers may be the band's own, which only so small a cell holds near the defect. The size correction reaches 1.6 eV, so the energy at a charge of +3 is less sure. The level (+2/+1) lies inside r²SCAN's own valence band, and would leave the gap if it moved with that edge to HSE06's. By this method, the last hole at a charge of +2 is bound hardly more deeply, if at all, than one that traps itself in the perfect crystal, which gains 0.69 eV with its self-interaction avoided. So it may belong or pass to the host, and that charge may not be stable. Only the nearest neighbours are listed, so longer bonds may be left out. HSE06 often makes so wide a gap too narrow, by a few tenths of an eV or, in the widest, by over 2 eV, so levels may lie further from one edge or both than is given, and one just inside the true gap may be missed. The edges' error also passes into the formation energies of charged states, and of those with a shallow or localised carrier.", "The functionals r²SCAN and HSE06 agree that this defect can turn positive (a donor level) or negative (an acceptor level), but not on its charges: in r²SCAN it is stable at a charge of +2, +1, 0 and −1; in HSE06 at +1, 0 and −1. A level counts here however deep it is, and needn't dope the crystal. Further charges may be stable in each. The defect has no settled list of charges in DD-RSH-CAM. Of the levels that can be compared, (+1/0) differs most: r²SCAN and HSE06 put it 27% and 19% of the way up their gaps, and differ by 8% of the gap. Levels that aren't settled in DD-RSH-CAM are left out of this comparison, and the functionals may differ more on those. These results aren't independent: each hybrid starts from r²SCAN's structures and spins and tries no other charge, and r²SCAN takes HSE06's band edges.", "Across a series of dopants on Y's site in this crystal, r²SCAN, HSE06 and DD-RSH-CAM agree on the trend of the levels that all three give as values. Among 6 dopants, 28 pairs of those levels have the same charges and lie at least 5% of the gap apart in some functional, and all three put 28 of these pairs in the same order. That leaves out any level that one of them doesn't settle, on which they may agree less. On whether a dopant can turn positive, negative, both or neither anywhere in the gap, they agree for 5 of the 6 whose stable charges all three give."]}, "run_times": {"this_property": ["Our DFT code, r²SCAN single point (80 atoms, 3×3×3 k-mesh): 9 s on 16 vCPUs (AMD EPYC).", "Our DFT code, HSE06 single point with band energies (80 atoms, 2×2×2 k-mesh, bands at 1 k-point): 2.5 min on 32 vCPUs (AMD EPYC).", "Our DFT code, r²SCAN single point with band energies (80 atoms, 3×3×3 k-mesh, bands at 4 k-points): 14 s on 16 vCPUs (AMD EPYC).", "Our DFT code, r²SCAN DFPT Γ-point phonons, permittivity and Born charges with their ground state (80 atoms, 3×3×3 k-mesh, further k-points of its own for the field's response): 4.8 min on 16 vCPUs (AMD EPYC).", "pydefect, finite-size charge corrections, 53 runs: 1 to 4 s each on 4 vCPUs (AMD EPYC), summing to 2.0 min.", "Its runs, timed or not, include those on the perfect crystal, and any on an element, but not those behind its hull of competing phases."]}}